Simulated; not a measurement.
{"formula": "In4SbAs3", "space_group": "P-43m", "property": "band gap", "method": {"name": "HSE06, without phonons or spin–orbit coupling, but for the values that name the coupling", "program": "dft"}, "notes": ["The change that spin–orbit coupling makes to the gap is from HSE06 made self-consistent with it.", "In our tests on 16 gaps under 4 eV, HSE06 with the coupling was 0.2 eV narrower than measured on average, and it can be 1 eV narrower in an ionic crystal."], "caution": "Some of these results are doubtful; see the notes after them.", "values": {"band_gap_eV": 0.21, "gap_type": "direct", "valence_top_at": "Γ", "conduction_bottom_at": "Γ", "least_direct_gap_eV": 0.21, "band_gap_with_spin_orbit_eV": 0.0}, "structure": {"cell": {"a": 6.195}, "sites": [["In", "4e", 0.2582, 0.2582, 0.2582], ["Sb", "1a", 0, 0, 0], ["As", "3c", 0, 0.5, 0.5]], "relaxed_in": "r²SCAN+rVV10", "starting_structure": "an ordered model of a disordered alloy, made by putting other elements into a structure from the Materials Project or the Crystallography Open Database and relaxing it with the learned potential PET-OMat"}, "ground_state": {"method": "r²SCAN+rVV10", "program": "dft", "energy_above_hull_meV_per_atom": 18, "band_gap_eV": 0.0, "band_gap_with_spin_orbit_eV": 0.0, "magnetic_order": "none"}, "notes_on_the_results": {"notes": ["With the coupling, any gap is under 0.05 eV.", "The remaining notes are on the crystal's structure and ground state.", "The ground state's bands, in r²SCAN+rVV10, touch or overlap only slightly, and that functional can close a real gap."], "on_the_method": {"known_error": "In our tests on 27 semiconductors to which it gave under 1 eV, HSE06 missed the measured gap by 0.2 eV on average."}}, "run_times": {"this_property": ["HSE06 single point (8 atoms, 54 k-points): 15 s on 16 vCPUs (AMD EPYC).", "HSE06 single point with band energies, 3 runs (8 atoms, 54 k-points, bands at 2 k-points): 20 to 27 s each on 16 vCPUs (AMD EPYC), summing to 70 s.", "HSE06+SOC single point (8 atoms, 54 k-points): 2.4 min on 16 vCPUs (AMD EPYC).", "Together these used 60 vCPU-minutes."]}}